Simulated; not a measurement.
{"formula": "CdSiP2", "space_group": "I-42d", "property": "relaxed structure and ground state", "method": {"name": "optB88-vdW", "program": "VASP 6.6.1", "in_general": "The crystal is relaxed with density functional theory in VASP, a plane-wave PAW code, using optB88-vdW, a nonlocal van der Waals functional, with spin. DFT starts from a learned potential's guess (PET-MAD or PET-OMat) where that lies near the starting structure, and from the starting structure too where the guess goes far. A few collinear magnetic orders are tried wherever a moment survives, and the relaxation keeps the starting symmetry unless such an order lowers it. All this is at 0 K, for perfectly ordered crystals, without zero-point energy, spin–orbit coupling or a Hubbard U. VASP gives the energies, forces and stresses, and our own optimiser moves the atoms and the cell, with the stress corrected for the finite cutoff."}, "values": {"volume_Å3_per_atom": 21.6, "density_g_per_cm3": 3.89, "formation_energy_eV_per_atom": -0.22, "band_gap_eV": 1.46, "least_direct_gap_eV": 1.46, "magnetic_order": "none"}, "structure": {"cell": {"a": 5.717, "c": 10.576}, "sites": [["Cd", "4a", 0, 0, 0], ["Si", "4b", 0, 0, 0.5], ["P", "8d", 0.2949, 0.25, 0.125]], "relaxed_in": "optB88-vdW", "starting_structure": "a calculated one from the Open Quantum Materials Database", "before_relaxation": {"space_group": "I-42d", "cell": {"a": 5.714, "c": 10.494}, "sites": [["Cd", "4a", 0, 0, 0], ["Si", "4b", 0, 0, 0.5], ["P", "8d", 0.296, 0.25, 0.125]]}}, "notes_on_the_results": {"notes": ["Relaxed CdSiP₂: space group I-42d, 8 atoms in the primitive cell, 21.60 Å³ per atom, 3.89 g/cm³", "Neighbours: Cd has 4 P at 2.58 Å [CdP₄ tetrahedron, angles 105 to 118°]. Si has 4 P at 2.27 Å [SiP₄ tetrahedron]. P has 2 Si at 2.27 Å (118° apart) and 2 Cd at 2.58 Å. The shortest Cd–Cd distance is 3.89 Å, Cd–Si 3.89 Å and Si–Si 3.89 Å.", "Formation energy: −0.220 eV per atom, from hcp Cd (space group P6_3/mmc), Si (space group Fd-3m) and black P (space group Cmce; measured enthalpies start from red P or else from white P, which lies higher).", "Magnetism: no moments survive from a start with parallel spins.", "Band gap (optB88-vdW): 1.46 eV, direct, at Γ."]}, "run_times": {"this_calculation": ["VASP, optB88-vdW single point, 2 runs (8 atoms): 24 s (32 k-points, spin-polarised, light settings) and 43 s (147 k-points) on 16 vCPUs.", "The learned potential PET-OMat, finite-difference Hessian to precondition DFT's relaxation (8 atoms): 8 s on 4 vCPUs (AMD EPYC).", "VASP, optB88-vdW relaxation (8 atoms, 32 k-points, 3 steps): 55 s on 16 vCPUs (AMD EPYC).", "VASP, optB88-vdW single point with band energies (8 atoms, 75 k-points, bands at 49 k-points): 48 s on 16 vCPUs (AMD EPYC).", "Together these used 46 vCPU-minutes."]}}